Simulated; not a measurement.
{"formula": "RbKS", "space_group": "Pnma", "property": "Seebeck coefficient against doping and temperature", "of": {"carriers": "holes"}, "method": {"name": "Boltzmann equation at a constant relaxation time, on HSE06's bands with spin–orbit coupling, as our own script fitted them to its levels and r²SCAN's", "program": "The DFT code and BoltzTraP2 26.3.1", "known_error": "In our only tests with gaps over 1 eV in r²SCAN, on three oxides and TiCoSb, whose gaps reach 2.2 eV, it fell short of all 14 measured coefficients, typically by a third. Our checks add no k-points between the lines that a note describes, so a value can occasionally be off by several times what they show, above all where many bands cross near an edge, as in a supercell."}, "notes": ["Each mass is that of one parabolic band with as many holes and the same conductivity or Seebeck coefficient.", "The values without an axis are for grains of all orientations side by side.", "While one sign of carrier conducts, the coefficient depends on how the relaxation time changes with energy, and not on its length. The second set of values has scattering in proportion to the density of states, which in doped crystals missed measurements by more, nearly always falling short, and sometimes had the wrong sign.", "Doping only moves the Fermi level in the static crystal's bands, which is crude at 10²¹ per cm³. Phonon drag and polarons are left out, and whether the crystal can be so doped or so heated isn't calculated.", "The remaining notes are on the crystal's structure and ground state.", "The gap in r²SCAN+rVV10 is typically 20 to 30% too narrow, by our tests."], "caution": "Some of these results are doubtful; see the notes after them.", "structure": {"cell": {"a": 8.135, "b": 4.977, "c": 9.38}, "sites": [["Rb", "4c", 0.0209, 0.25, 0.1821], ["K", "4c", 0.1502, 0.25, 0.576], ["S", "4c", 0.2635, 0.25, 0.8923]], "relaxed_in": "r²SCAN+rVV10", "starting_structure": "a calculated one from the Materials Project"}, "values": {"net_doping_per_cm3": [1e+18, 1e+19, 1e+20, 1e+21], "seebeck_coefficient_microvolt_per_K": {"300 K": [666, 469, 279, 127], "600 K": [804, 606, 408, 221], "900 K": [870, 672, 474, 280]}, "seebeck_coefficient_with_scattering_by_density_of_states_microvolt_per_K": {"300 K": [572, 374, 180, 18], "600 K": [706, 508, 310, 121], "900 K": [787, 589, 391, 200]}, "seebeck_coefficient_by_axis_microvolt_per_K": {"a": {"300 K": [683, 485, 292, 120], "600 K": [812, 614, 417, 229], "900 K": [889, 691, 493, 300]}, "b": {"300 K": [661, 464, 273, 124], "600 K": [794, 596, 398, 210], "900 K": [853, 655, 457, 262]}, "c": {"300 K": [669, 472, 288, 176], "600 K": [852, 653, 457, 272], "900 K": [null, null, null, null]}}, "conductivity_over_relaxation_time_1e18_per_ohm_m_s": {"300 K": [0.0071, 0.071, 0.66, 4.4], "600 K": [0.0028, 0.028, 0.27, 2.4], "900 K": [0.0017, 0.017, 0.17, 1.6]}, "conductivity_over_relaxation_time_by_axis_1e18_per_ohm_m_s": {"a": {"300 K": [0.0046, 0.046, 0.44, 3.2], "600 K": [0.0019, 0.019, 0.19, 1.7], "900 K": [0.0013, 0.013, 0.13, 1.2]}, "b": {"300 K": [0.015, 0.15, 1.4, 8.9], "600 K": [0.0056, 0.056, 0.55, 4.7], "900 K": [0.0032, 0.032, 0.32, 3.0]}, "c": {"300 K": [0.0016, 0.016, 0.15, 1.0], "600 K": [0.00082, 0.0082, 0.081, 0.74], "900 K": [null, null, null, null]}}, "fermi_level_below_the_valence_band_top_eV": {"300 K": [-0.14, -0.08, -0.02, 0.06], "600 K": [-0.37, -0.25, -0.13, -0.01], "900 K": [-0.63, -0.45, -0.27, -0.09]}, "conductivity_mass_in_electron_masses": {"300 K": [4.0, 4.0, 4.3, 6.5], "600 K": [10, 10, 10, 12], "900 K": [16, 17, 17, 18]}, "seebeck_mass_in_electron_masses": {"300 K": [3.8, 3.8, 4.0, 4.9], "600 K": [5.5, 5.5, 5.6, 5.8], "900 K": [6.1, 6.1, 6.2, 6.2]}, "highest_power_factor_over_relaxation_time_1e10_W_per_m_K2_s": {"300 K": 7.3, "600 K": 12, "900 K": 12}, "doping_at_that_power_factor_per_cm3": {"300 K": 6e+20, "600 K": 1e+21, "900 K": 1e+21}, "seebeck_coefficient_at_that_power_factor_microvolt_per_K": {"300 K": 157, "600 K": 221, "900 K": 280}, "gap_of_these_bands_eV": 3.41}, "ground_state": {"method": "r²SCAN+rVV10", "program": "dft", "energy_above_hull_meV_per_atom": 0, "magnetic_order": "none"}, "notes_on_the_results": {"notes": ["The bands are r²SCAN's, corrected by a fit to HSE06's own levels at 42 k-points. Near the edges the fit misses a point that is left out of it by about 2 meV, on average.", "The bands have a gap of 3.41 eV, against a gap of 2.97 eV in r²SCAN with spin–orbit coupling.", "Within 0.3 eV of their top, the valence bands have maxima at Γ (one valley), at the zone-boundary point k = (0, 0, 0.5) (one valley, 0.06 eV lower), at the zone-boundary point k = (0, 0, 0.5) (one valley, shared by 2 bands, 0.10 eV lower), at the zone-boundary point k = (0, 0.5, 0) (one valley, 0.20 eV lower) and further off at other points. Here k is in the reciprocal axes of the conventional cell. Valleys with a barrier of under 15 meV between them count as one. Where two bands cross, the interpolation can make the crossing look like a valley.", "The sums count the calculated bands' states within 1.2 eV of the band edges, with BoltzTraP2's limit on the Fermi function's argument (fd._FD_XMAX) set to 60. For the second set, our script finds the mean squared velocity at each energy in bins of 0.005 meV, on up to eight randomly shifted k-meshes.", "BoltzTraP2 interpolated the bands from 260 k-points that symmetry leaves distinct, and misses further points near the edges by about 1 meV. The crystal's lattice planes lie up to 9.4 Å apart, so each k-point near a band edge was put on a line of 12 across the zone, at right angles to those planes. As a check, the sums were repeated with lines of half as many, and with a Fourier series that is smoother from one line to the next, each time with other random shifts. That changes the given tables of Seebeck coefficients and conductivities by 5% or less, with a coefficient's size taken as at least 86 μV/K and at most 500. Any that it changes by over 5%, or doesn't give, is null, as is an axis's coefficient wherever its conductivity is. So is any mass or power factor that rests on one, or itself changes by over 10%, or whose best doping isn't settled.", "The highest power factor is sought among the dopings of 10¹⁷ to 10²¹ per cm³ that give the coefficient the carriers' own sign, and leave the Fermi level within 0.5 eV of the gap. At 600 and 900 K it is still rising at one of those limits.", "The remaining notes are on the crystal's structure and ground state.", "Learned potentials relaxed some other structures of this formula and put them higher, and DFT didn't calculate them, so one may still be lower."]}, "run_times": {"this_property": ["r²SCAN single point, 2 runs (12 atoms): 12 s (24 k-points) and 26 s (108 k-points) on 4 vCPUs (AMD EPYC).", "r²SCAN single point with band energies (12 atoms, 24 k-points, bands at 54 k-points): 8 s on 16 vCPUs (AMD EPYC).", "r²SCAN single point with band energies (12 atoms, 24 k-points, bands at 4 k-points): 13 s on 4 vCPUs (AMD EPYC).", "r²SCAN+SOC single point with band energies, 4 runs (12 atoms, 24 k-points): from 7 s (bands at 8 k-points) to 21 s (bands at 53 k-points) on 16 vCPUs (AMD EPYC), summing to 50 s.", "Gaussian-process model of a hybrid's correction to the bands, 3 runs: 1 to 2 s each on 4 vCPUs, summing to 5 s.", "HSE06+SOC single point with band energies, 2 runs (12 atoms, 12 k-points, light settings): 61 s (bands at 15 k-points) and 80 s (bands at 19 k-points) on 16 vCPUs (AMD EPYC).", "r²SCAN+SOC single point with band energies, 2 runs (12 atoms, 24 k-points, bands at 90 k-points): 54 to 55 s each on 16 vCPUs (Intel Xeon).", "BoltzTraP2, band interpolation and Boltzmann transport, 3 runs (12 atoms, 14 bands): from 19 s to 21 s (both of those: 260 irreducible k-points) on 4 vCPUs (Intel Xeon), summing to 60 s.", "BoltzTraP2, band interpolation and search for valleys (12 atoms, 14 bands, 86 irreducible k-points): 4 s on 4 vCPUs (Intel Xeon).", "Together these used 90 vCPU-minutes."]}}